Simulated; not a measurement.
{"formula": "Y3AgGa2", "space_group": "P-3m1", "property": "electric field gradients and quadrupole couplings", "method": {"name": "r²SCAN", "program": "dft", "known_error": "In our tests on 74 crystals, 83 quadrupole couplings of various elements lay typically 10% from the measured ones, and within 25% four times in five, though small ones can be far off."}, "notes": ["The gradients are for atoms at rest. Vzz is the tensor's principal value of largest size. A coupling is the size of eQVzz/h, for the isotope's tabulated quadrupole moment Q (Stone, IAEA, INDC(NDS)-0833, 2021). A site's number counts its element's sites in the structure's order."], "caution": "Some of these results are doubtful; see the notes after them.", "structure": {"cell": {"a": 5.08, "c": 12.474}, "sites": [["Y", "2c", 0, 0, 0.2464], ["Y", "2d", "1/3", "2/3", 0.0797], ["Y", "2d", "1/3", "2/3", 0.5823], ["Ag", "2d", "1/3", "2/3", 0.3253], ["Ga", "1a", 0, 0, 0], ["Ga", "1b", 0, 0, 0.5], ["Ga", "2d", "1/3", "2/3", 0.8257]], "relaxed_in": "r²SCAN", "starting_structure": "a calculated one from the Alexandria database"}, "values": {"sites": {"Y1": {"Vzz_1e21_V_per_m2": 0.89, "asymmetry": 0.0}, "Y2": {"Vzz_1e21_V_per_m2": -0.67, "asymmetry": 0.0}, "Y3": {"Vzz_1e21_V_per_m2": -0.01}, "Ag": {"Vzz_1e21_V_per_m2": 0.09, "asymmetry": 0.0}, "Ga1": {"Vzz_1e21_V_per_m2": -0.82, "asymmetry": 0.0, "Vzz_axis": "along c (towards a neighbouring Y)", "isotope": "69Ga", "quadrupole_coupling_size_MHz": 3.37, "highest_NQR_line_MHz": 1.69}, "Ga2": {"Vzz_1e21_V_per_m2": 1.48, "asymmetry": 0.0, "Vzz_axis": "along c (towards a neighbouring Y)", "isotope": "69Ga", "quadrupole_coupling_size_MHz": 6.13, "highest_NQR_line_MHz": 3.06}, "Ga3": {"Vzz_1e21_V_per_m2": 0.38, "asymmetry": 0.0, "Vzz_axis": "along c (towards a neighbouring Y)", "isotope": "69Ga", "quadrupole_coupling_size_MHz": 1.56, "highest_NQR_line_MHz": 0.782}}}, "ground_state": {"method": "r²SCAN", "program": "dft", "energy_above_hull_meV_per_atom": 58, "magnetic_order": "none"}, "notes_on_the_results": {"notes": ["By Löwdin's projections, Ga1's p orbital along the axis of Vzz holds 0.81 electrons, and the two across it 0.80 each on average; Ga2's p orbital along the axis of Vzz holds 0.92 electrons, and the two across it 0.95 each on average; Ga3's p orbital along the axis of Vzz holds 0.85 electrons, and the two across it 0.87 each on average. These counts move charge from anions to cations, so they compare only between sites with like neighbours, and to about 0.03 electron. In our tests an imbalance of under 0.2 electron followed the gradient poorly.", "At Y1, Y2, Y3 and Ag, a coarser mesh of k-points may change the gradient by up to a quarter, or by 0.04 × 10²¹ V/m² where it is small.", "At Y3 the asymmetry comes out as 0.00. Only Vzz is given as a value, and it shows only that the gradient is near zero, since in a metal so small a one may be mostly the k-mesh's noise."]}, "run_times": {"this_property": ["r²SCAN single point with electric field gradients (12 atoms, 845 k-points): 14 s on 16 vCPUs (AMD EPYC).", "r²SCAN single point with electric field gradients (12 atoms, 400 k-points): 31 s on 4 vCPUs (AMD EPYC).", "r²SCAN single point (12 atoms, 400 k-points): 32 s on 4 vCPUs (AMD EPYC).", "Together these used 7.9 vCPU-minutes."]}}